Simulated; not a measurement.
{"formula": "MnFe5Al6", "space_group": "Cmmm", "property": "surface energy and work function", "of": {"face": "(1 3 2)", "termination": "MnFe5Al6, with MnFe5Al6 at 2.15 Å beneath it as cut"}, "method": {"name": "r²SCAN on a slab", "program": "dft", "known_error": "In our r²SCAN tests on four faces of Fe and Ni, work functions were 0.25 to 1.0 eV too low, and Fe's mean surface energy matched measurement; other magnets' are untested."}, "notes": ["The slab was started in the crystal's magnetic order, and no other was tried at the face.", "The surface stress is rough: in our test on one face of a metal, it went from 0.8 to 1.9 N/m with the mesh and the thickness.", "The moments are sizes, for each element's outermost atoms, however deep those lie. Each is within a sphere whose radius is about 0.4 of its atom's shortest bond, so a change in that bond at the face changes the value by that alone.", "The cut breaks 27.7 Fe–Al (2.62 to 2.65 Å), 8.3 Al–Al (2.64 Å), 5.5 Fe–Fe (2.61 to 2.65 Å), 5.5 Mn–Al (2.63 to 2.64 Å) and 2.8 Mn–Fe (2.66 Å) bonds per nm², for the two new faces together.", "The slab is bare and stoichiometric. A learned potential (PET-OMat) chose its cut and starting positions, from which r²SCAN relaxed it. A reconstruction may have been missed, and no other thickness was tried.", "The remaining notes are on the crystal's structure and ground state.", "A non-collinear magnetic order, of which none was calculated, may be lower.", "r²SCAN can give a metal moments that are too large, or that the real one lacks, and can choose the wrong order."], "caution": "The crystal's structure or ground state is in some doubt; see the notes after the results.", "structure": {"cell": {"a": 3.734, "b": 11.231, "c": 7.416}, "sites": [["Mn", "2a", 0, 0, 0], ["Fe", "2d", 0, 0, 0.5], ["Fe", "4i", 0, 0.3313, 0], ["Fe", "4j", 0, 0.3329, 0.5], ["Al", "4l", 0, 0.5, 0.2503], ["Al", "8n", 0, 0.1668, 0.2503]], "relaxed_in": "r²SCAN", "starting_structure": "a calculated one from the Alexandria database", "slab": {"atoms": 72, "thickness_A": 12.9, "surface_cell": {"a": 7.93, "b": 9.49, "gamma": 73.7}}}, "values": {"surface_energy_J_per_m2": 1.67, "work_function_eV": 4.7, "tensile_surface_stress_averaged_over_directions_N_per_m": 2.0, "outer_atoms_move_out_from_slab_middle_A": {"Al": 0.18, "Fe": -0.13, "Mn": 0.09}, "moment_within_spheres_of_topmost_atoms_μB": {"Fe": 2.7, "Mn": 3.77}, "their_moment_within_spheres_in_the_crystal_μB": {"Fe": 2.5, "Mn": 3.03}}, "ground_state": {"method": "r²SCAN", "program": "dft", "energy_above_hull_meV_per_atom": 0, "magnetic_order": "ferrimagnetic"}, "notes_on_the_results": {"notes": ["The remaining notes are on the crystal's structure and ground state.", "The crystal's relaxation moved far from the starting structure."]}, "run_times": {"this_property": ["The learned potential PET-OMat, first guess at the structure, which DFT may not use (12 atoms): 14 s on 4 vCPUs (AMD EPYC).", "The learned potential PET-OMat, screening and relaxations of candidate slabs, 4 runs: from 40 s (at most 96 atoms, 1 face) to 2.9 min (at most 96 atoms, 13 faces) on 16 vCPUs (AMD EPYC), summing to 6.8 min.", "r²SCAN relaxation in a fixed cell, 2 runs (spin-polarised, cell with vacuum): 88 s (24 atoms, 100 k-points, 5 steps) and 2.5 min (72 atoms, 20 k-points, 6 steps) on 16 vCPUs (Intel Xeon).", "r²SCAN relaxation in a fixed cell (24 atoms, 50 k-points, spin-polarised, cell with vacuum, 5 steps): 1.9 min on 4 vCPUs (Intel Xeon 6975P-C).", "r²SCAN single point, 3 runs (spin-polarised): from 38 s (24 atoms, 120 k-points, cell with vacuum) to 5.6 min (72 atoms, 42 k-points, cell with vacuum) on 16 vCPUs, summing to 7.0 min.", "r²SCAN single point, 2 runs (spin-polarised): 6.2 min (12 atoms, 2,025 k-points) and 8.1 min (24 atoms, 225 k-points, cell with vacuum) on 4 vCPUs.", "r²SCAN single point (12 atoms, 1,440 k-points, spin-polarised): 4 s on one H100 GPU.", "Together these used 5.8 vCPU-hours and 4 s of an H100.", "These runs were for 3 cuts of its faces together."]}}